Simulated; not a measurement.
{"formula": "Rb3BiU3Se8", "space_group": "R-3m", "property": "orbital make-up of the electronic states", "method": {"name": "r²SCAN+rVV10, with Löwdin's projections of the states", "program": "our DFT code", "known_error": "In our tests on 61 crystals, our DFT code and VASP agreed within 0.05 eV on a centre and 1 point on a share nine times in ten, but another choice of orbitals often changes a share by 10 to 60% of itself, and typically moves a centre by 0.1 eV, or by 0.3 for an early metal's d and 0.7 for a metal's p."}, "notes": ["Our DFT code projects the states on free atoms' orbitals, made orthogonal by Löwdin's method, and our own script averages over energy, so counts and shares are approximate.", "A shell's centre is the mean energy of the middle 80% of its filled states, over all its element's atoms, and its marks are the means around their 10% and 90% points. Its count includes its share of the bonds, so a formally empty shell has one too.", "Energies are from the Fermi level, and states are counted down to −12 eV, or −17 for Rb 4p, Bi 6s, Bi 6p, U 6d and Se 4p. A shell may have gaps between its marks, so its centre is a mean and needn't be a level. Weight in a distant band can pull a mark far out, and the centre too.", "In reality the 5f states of U are much changed by spin–orbit coupling and by correlation, which are left out, so their figures are only a rough guide.", "Densities of states are of both spins, and are converged to about 5%, except beside narrow peaks and in dips. Those at the Fermi level are averaged over about 0.1 eV, so beside a steep edge they take in its tail.", "The empty d shell of Rb isn't projected on, though those of Ca, Sr and Ba are. So the other atoms' figures take in part of that weight, and can read up to about a fifth higher than they would beside one of those three.", "The rest of the states lies in shells that aren't named, such as most elements' outer s, or in no orbital, as between the atoms. Most metals' empty p shells aren't projected on, so their neighbours' counts and shares take in part of that weight.", "The d shell of U is wide enough to take in part of the neighbours' states, so its weight in the filled states and at the Fermi level can be too high.", "These states are calculated without spin–orbit coupling, which would split Bi 6p, Rb 4p and Se 4p.", "The remaining notes are on the crystal's structure and ground state.", "A partly filled 5f shell has several states in r²SCAN, and a calculation can end in one that is up to 0.1 eV per atom above the lowest, with another gap and another ranking of the magnetic orders.", "The ground state's moments on uranium are the spins alone, without the orbital moments that spin–orbit coupling brings. The real moments on uranium, and their order, may be quite different, or they may vanish.", "r²SCAN puts the filled 5f levels of uranium too high and the empty ones too low, which can close a gap, and then makes its magnetic order unreliable.", "r²SCAN+rVV10 can give a metal moments that are too large, or that the real one lacks, and can choose the wrong order."], "caution": "The crystal's structure or ground state is in some doubt; see the notes after the results.", "structure": {"cell": {"a": 8.511, "c": 23.91}, "sites": [["Rb", "9d", 0.5, 0, 0.5], ["Bi", "3a", 0, 0, 0], ["U", "9e", 0.5, 0, 0], ["Se", "6c", 0, 0, 0.2669], ["Se", "18h", 0.1638, 0.8362, 0.6003]], "relaxed_in": "r²SCAN+rVV10", "starting_structure": "a calculated one from the Alexandria database"}, "values": {"filled_shells": {"Rb 4p": {"electrons_per_atom": 6.0, "centre_eV": -12.18, "lower_mark_eV": -12.5, "upper_mark_eV": -12.0}, "Bi 6s": {"electrons_per_atom": 2.0, "centre_eV": -11.3, "lower_mark_eV": -14.3, "upper_mark_eV": -4.6}, "Bi 6p": {"electrons_per_atom": 2.2, "centre_eV": null, "lower_mark_eV": null, "upper_mark_eV": -3.5}, "U 6d": {"electrons_per_atom": 2.1, "centre_eV": null, "lower_mark_eV": null, "upper_mark_eV": -2.2}, "U 5f": {"electrons_per_atom": 3.0, "centre_eV": -0.78, "lower_mark_eV": -2.7, "upper_mark_eV": -0.3}, "Se 4p": {"electrons_per_atom": 4.6, "centre_eV": -3.23, "lower_mark_eV": -4.6, "upper_mark_eV": -2.3}}, "states_at_the_fermi_level_per_eV_per_atom": 0.23, "mean_states_per_eV_per_atom_in_ranges_from_the_fermi_level": {"−1.5 to 0 eV": 0.36, "−0.3 to 0 eV": 0.29, "0 to 0.3 eV": 0.22, "0 to 1.5 eV": 0.65}, "shares_at_the_fermi_level_percent": {"U 5f": 74, "Se 4p": 13, "U 6d": 9, "the rest": 3}, "states_at_the_fermi_level_per_eV_per_atom_of_its_element": {"Bi 6s": 0.0, "Bi 6p": 0.007, "U 6d": 0.11, "U 5f": 0.86, "Se 4p": 0.058}}, "ground_state": {"method": "r²SCAN+rVV10", "program": "our DFT code", "energy_above_hull_meV_per_atom": 7, "magnetic_order": "ferromagnetic", "kind_of_order_is_decided_in_this_method": false}, "notes_on_the_results": {"notes": ["Part of Bi 6p lies far down, among the s bands, which pull its lower mark down to −10.7 eV, and can pull its centre too, which comes out at −4.93 eV, so neither is given as a value.", "Part of U 6d lies far down, among the s bands, which pull its lower mark down to −13.4 eV, and can pull its centre too, which comes out at −4.75 eV, so neither is given as a value.", "Within 1.5 eV of the Fermi level the density of states, per eV and atom and averaged over about 0.1 eV, is highest (1.54) at the upper end of that range. Unaveraged, it is under 0.002, as in a gap or a very light band, from about −1.78 to −0.78 eV.", "The remaining notes are on the crystal's structure and ground state.", "The magnetic order is undecided, since the lowest states are too close to rank with confidence."]}, "run_times": {"this_property": ["Our DFT code, r²SCAN+rVV10 single point with density of states (15 atoms, 5×5×5 k-mesh, 10×10×10 k-mesh for the density of states, spin-polarised): 4.5 min on 16 vCPUs (Intel Xeon)."]}}